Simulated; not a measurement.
{"formula": "ScPd5As", "space_group": "P4/mmm", "property": "relaxed structure and formation energy", "method": {"name": "r²SCAN", "program": "dft", "known_error": "On alloys and other crystals with few anions or none in our tests, it missed measured formation enthalpies by 0.05 eV per atom and volumes by 1.5% on average. Its competing phases and elements may have used any of our builds. Put on one zero, their energies agreed within 0.13 meV per atom in nine of ten, but about one magnetic run in fifty ended in another state."}, "notes": ["A learned potential took the relaxation's first steps, and DFT finished it. No distortion of lower symmetry was looked for, except any that an order of spins or orbitals brings, so the crystal may be unstable against one.", "The hull is built from a list of measured and predicted phases of these elements, in the same method. Most of those were relaxed by a learned potential and then loosely by DFT, which in a few left the potential's cell as it was.", "In our tests the cohesive energies of 22 transition metals missed by 0.4 eV per atom on average, and a compound carries its elements' errors in proportion.", "The states at the Fermi level are averaged over about 0.1 eV.", "A label such as Pd1 counts that element's sites, in the structure's order.", "The formation energy is relative to hcp Sc (ferromagnetic in r²SCAN, unlike the real metal; the moments lower that metal by about 40 meV per Sc atom), fcc Pd (ferromagnetic in r²SCAN, unlike the real metal; the moments lower that metal by about 10 meV per Pd atom) and black As (not its usual form).", "Our list of phases has no other structure of this formula, so none was compared."], "values": {"formation_energy_eV_per_atom": -0.733, "energy_above_hull_meV_per_atom": 0, "cohesive_energy_eV_per_atom": 4.65, "band_gap_eV": 0.0, "states_at_fermi_level_per_eV_per_atom": 0.23, "unenhanced_sommerfeld_coefficient_mJ_per_K2_per_mol_of_atoms": 0.53, "density_g_per_cm3": 9.66, "volume_Å3_per_atom": 16.02, "magnetic_order": "none", "dimensions_of_bonding": 3, "is_polar": false, "nearest_neighbours_Å": {"Pd–As": 2.51, "Pd–Pd": 2.82, "Sc–Pd": 2.82}, "neighbours": {"Sc": "12 Pd (8 at 2.82 and 4 at 2.83 Å) [cuboctahedron]", "Pd1": "8 Pd at 2.82 Å and 4 Sc at 2.83 Å [cuboctahedron]", "Pd2": "2 As at 2.51 Å (106° apart), 2 Sc at 2.82 Å and 7 Pd (2 at 2.82, 4 at 2.83 and 1 at 3.02 Å)", "As": "8 Pd at 2.51 Å [AsPd₈ cube]"}, "lowest_mixture_of_other_formulas": [{"formula": "Sc2Pd8As", "space_group": "P4/mmm", "share_of_atoms": 0.74, "formation_energy_eV_per_atom": -0.796, "structure_is_by_analogy": true}, {"formula": "Pd5As2", "space_group": "P6_3", "share_of_atoms": 0.235, "formation_energy_eV_per_atom": -0.376, "structure_is_by_analogy": true}, {"formula": "ScPdAs", "space_group": "Pnma", "share_of_atoms": 0.025, "formation_energy_eV_per_atom": -1.212, "structure_is_from": "OQMD"}], "energy_above_that_mixture_meV_per_atom": -25}, "structure": {"cell": {"a": 4.007, "c": 6.984}, "sites": [["Sc", "1a", 0, 0, 0], ["Pd", "1c", 0.5, 0.5, 0], ["Pd", "4i", 0, 0.5, 0.2839], ["As", "1d", 0.5, 0.5, 0.5]], "relaxed_in": "r²SCAN", "before_relaxation": {"source": "a calculated one from the Alexandria database", "space_group": "P4/mmm", "cell": {"a": 4.045, "c": 7.033}, "sites": [["Sc", "1a", 0, 0, 0], ["Pd", "1c", 0.5, 0.5, 0], ["Pd", "4i", 0, 0.5, 0.2841], ["As", "1d", 0.5, 0.5, 0.5]]}}, "notes_on_the_results": {"notes": ["The relaxed crystal is itself among the listed phases, one from Alexandria.", "No lower state came from starting with parallel spins.", "Its electrons could fill whole bands, but these overlap the next by at least 1.61 eV."]}, "run_times": {"relaxation_and_ground_state": ["The learned potential PET-MAD, first guess at the structure, which DFT may not use (7 atoms): 14 s on 4 vCPUs (AMD EPYC).", "r²SCAN single point, 5 runs (7 atoms): from 4 s (294 k-points, light settings) to 7 s (294 k-points, spin-polarised, light settings) on 4 vCPUs (AMD EPYC), summing to 29 s.", "r²SCAN relaxation (7 atoms, 384 k-points, 7 steps): 11 s on 4 vCPUs (AMD EPYC).", "r²SCAN single point with band energies (7 atoms, 384 k-points, bands at 193 k-points): 9 s on 4 vCPUs (AMD EPYC).", "Together these used 4.2 vCPU-minutes."]}}